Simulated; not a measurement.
{"fragment": "C6H6", "formula": "C6H6", "abbreviations": {"C6H6": "benzene, C6H6"}, "face": "Al₃Ti(110)", "about": "Part of a network of reactions for the thermal atomic layer deposition of Al3Ti on itself. The slab was cut from the crystal at rev-vdW-DF2's lattice (a = 3.833, c = 8.610 Å), and is 8.1 Å thick, with its lowest 57% of atoms held and Al outermost. In rev-vdW-DF2 it had the lowest surface energy of 23 endings of 9 low-index faces that aren't polar, each in its smallest cell, at chemical potentials midway between those of the film's equilibria with its two neighbouring solids. In rev-vdW-DF2's tests of this slab with Cl, CO and an adatom, a finer k-mesh than the energies' moved an energy of adsorption by up to 0.03 eV (1.9%), a wider cell (where the site was the same) by 0.007 eV (0.5%), and more held layers by 0.07 eV (4.5%), where the percentages are of those energies' mean size.", "method": "Plane-wave PAW DFT. rev-vdW-DF2 made the structures and vibrations, from starts that learned potentials proposed, and r²SCAN+rVV10, optB88-vdW and RPBE are single points on those structures. optB88-vdW is close kin to rev-vdW-DF2, so their agreement shows little, and RPBE has no dispersion, so it binds large fragments too weakly. A star marks what is adsorbed. Each fragment is alone in its cell on a clean face, where a film that grows is crowded and rough. Energies are electronic, with no zero-point energy unless they say so. The slab is Al66Ti18, with its lowest 48 atoms held, in a cell of 1.40 nm² by 25 Å, with a dipole correction. Its k-mesh is 2×2 shifted for structures and 3×3 shifted for energies, which are extrapolated from a Gaussian smearing of 0.2 eV. Each energy had a search for lower electronic states. rev-vdW-DF2's also tested for a magnet, and the other methods have spin only where it found one. Free molecules and solids were relaxed in rev-vdW-DF2 too, in cells and meshes of their own, and each method has one cutoff for them and the slab. Atoms count as bonded within 1.22 times the sum of their covalent radii plus 0.1 Å, and hollows of different stacking aren't told apart. Wavenumbers are with the slab held still, so by the reduced mass the stretch of a bond to one of its atoms is too low, by up to about half where that atom is much the lighter.", "search": "The learned potential PET-MAD relaxed 112 starts, which were made by docking it at random sites. It then tried 96 changes to the lowest. Another learned potential relaxed 144 more starts. DFT relaxed 5 of the proposed structures.", "known_errors": ["Against 9 binding energies of H, O and small molecules on Ru, Rh and Ir, derived from measurements, the mean absolute error was 0.33 eV (29% of the mean size) in rev-vdW-DF2, 0.49 (43%) in r²SCAN+rVV10, 0.33 (29%) in optB88-vdW and 0.29 (25%) in RPBE. In rev-vdW-DF2, all of them were too strong. RPBE's error is mostly that of NH₃ and two alkanes, which it binds too weakly or not at all. In rev-vdW-DF2, 7 differences between them of over 0.2 eV (0.61 on average) were 25% off, and 100% had the right sign. So rev-vdW-DF2 missed our pass mark (0.2 eV and 25%, with differences under 50% off and 85% right in sign). Trends between faces are barely tested. No measured case had a halogen, a precursor or a large ligand, or was on Mo or a compound.", "A random 75 early fragments were searched again, about three times as hard and from another seed. In rev-vdW-DF2 that found a state over 0.1 eV lower (3% of a mean formation energy) in 6 of them, by at most 0.8 eV. The larger ones among them had had about 50 to 65 starts on PET-MAD, where later ones have 112."], "first_starts_that_became_something_else_on_PET-MAD": {"cyclo[CCHCHCHCHCH]* + H*": 1}, "adsorption_energy_eV": {"reaction": "C6H6(g) → C6H6*", "rev-vdW-DF2": -0.51, "r²SCAN+rVV10": -0.52, "optB88-vdW": -0.59, "RPBE": 0.19, "range": "0.78 eV, 172% of their mean size (0.08 eV without RPBE)", "signs": "differ, but only by RPBE's"}, "formation_energy_eV": {"reaction": "6 CH4(g) → C6H6* + 9 H2(g)", "rev-vdW-DF2": 5.85, "r²SCAN+rVV10": 6.75, "optB88-vdW": 5.69, "RPBE": 7.19, "range": "1.50 eV, 24% of their mean size (1.06 eV without RPBE)", "signs": "agree"}, "desorption": {"about": "Whole, by detailed balance with an ideal gas, assuming that every collision sticks with no barrier, on 15 sites a nm². It may react sooner. The adsorbate's atoms vibrate harmonically on a rigid slab, with imaginary modes and those under 50 cm⁻¹ raised to that, which understates the entropy of what is loosely bound.", "°C": [200, 300, 400], "rev-vdW-DF2_zero_point_change_on_adsorbing_eV": 0.02, "free_energy_of_adsorption_at_10_Pa_eV": {"rev-vdW-DF2": [0.59, 0.81, 1.02], "r²SCAN+rVV10": [0.59, 0.8, 1.02], "optB88-vdW": [0.52, 0.73, 0.95]}, "log10_rate_constant_per_s": {"rev-vdW-DF2": [10.3, 11.0, 11.5], "r²SCAN+rVV10": [10.2, 11.0, 11.5], "optB88-vdW": [9.5, 10.4, 11.0], "range": [0.8, 0.6, 0.5]}, "unbound_at_this_structure_or_too_weakly_bound_for_a_rate_in": ["RPBE"]}, "in_rev-vdW-DF2": {"bonded": "no bond to the slab", "bonds_to_the_slab_Å": "none, and the nearest contact is 3.11 Å", "own_bonds_Å": {"C1–C3": 1.4, "C3–C5": 1.4, "C5–C7": 1.4, "C7–C9": 1.4, "C1–C11": 1.39, "C9–C11": 1.4}, "bader_charge_e": -0.04, "bader_charges_e": {"C1": -0.01, "C3": -0.05, "C5": -0.05, "C7": -0.03, "C9": -0.06, "C11": -0.02}, "work_function_eV": {"clean": 4.3, "with_it": 4.0}, "largest_move_of_a_slab_atom_Å": 0.01, "wavenumbers_cm-1": "28 32 36 66 88 102 381 384 598 599 676 690 834 843 948 951 979 985 998 1028 1032 1144 1160 1162 1338 1340 1462 1465 1573 1577 3069 3077 3079 3089 3091 3098", "structure_Å": "C1 0.00 0.00 3.19; H2 -0.38 -1.02 3.26; C3 -0.90 1.07 3.10; H4 -1.97 0.88 3.10; C5 -0.42 2.38 3.01; H6 -1.12 3.22 2.93; C7 0.96 2.62 3.02; H8 1.33 3.65 2.94; C9 1.85 1.55 3.11; H10 2.93 1.74 3.13; C11 1.37 0.24 3.20; H12 2.08 -0.59 3.26"}, "run_times": ["a search for a fragment's poses with the learned potential PET-MAD (96 atoms): 1,037 s on 16 vCPUs (AMD EPYC).", "relaxations with a learned potential, and not DFT (96 atoms): 55 s on one shared H100.", "rev-vdW-DF2 relaxation of a slab, 6 runs (84 to 96 atoms): 22 to 1,402 s each on 16 vCPUs (AMD EPYC, Intel Xeon).", "rev-vdW-DF2 single point on a slab, with a search for lower electronic states, 3 runs (84 to 96 atoms): 16 to 328 s each on 16 vCPUs (AMD EPYC, Intel Xeon).", "r²SCAN+rVV10 single point on a slab, with a search for lower electronic states, 2 runs (84 to 96 atoms): 87 to 112 s each on 16 vCPUs (AMD EPYC).", "optB88-vdW single point on a slab, with a search for lower electronic states, 2 runs (84 to 96 atoms): 23 to 53 s each on 16 vCPUs (AMD EPYC).", "RPBE single point on a slab, with a search for lower electronic states, 2 runs (84 to 96 atoms): 21 to 45 s each on 16 vCPUs (AMD EPYC).", "rev-vdW-DF2 force constants of an adsorbate by finite differences in the DFT code, 2 runs (96 atoms): 1,218 to 1,224 s each on 16 vCPUs (Intel Xeon)."]}